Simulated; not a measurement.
{"formula": "SrY4Si3O13", "space_group": "P6_3", "property": "Pockels effect", "method": {"name": "r²SCAN perturbation theory for χ⁽²⁾, the Raman tensors, the Born charges and the vibrations at Γ, in a clamped cell at 0 K and at low optical frequency", "program": "The DFT code, with our own scripts for combining those by Veithen, Gonze and Ghosez's formula", "known_error": "In our tests of χ⁽²⁾, from which the electrons' part follows, on 17 crystals with gaps over 1.5 eV in r²SCAN, a main entry was typically 15% from the one measured with infrared light and at worst 3 times it, in NaNO₂, and small entries were far rougher."}, "notes": ["The electrons' response keeps r²SCAN's own gap, which is about 5.5 eV on its k-mesh, though a mesh can miss the band edges. The electrons' part of r doesn't rest on the vibrations, and is given for its own best directions.", "The remaining notes are on the crystal's structure and ground state.", "The gap in r²SCAN is typically 20 to 30% too narrow, by our tests."], "structure": {"cell": {"a": 9.363, "c": 6.901}, "sites": [["Sr", "2b", "1/3", "2/3", -0.0001], ["Y", "2b", "1/3", "2/3", 0.5007], ["Y", "6c", 0.0052, 0.2368, 0.752], ["Si", "6c", 0.0254, 0.3932, 0.2482], ["O", "2a", 0, 0, 0.2385], ["O", "6c", 0.0796, 0.3227, 0.4335], ["O", "6c", 0.0994, 0.3447, 0.0618], ["O", "6c", 0.1171, 0.5929, 0.2739], ["O", "6c", 0.1726, 0.6944, 0.7284]], "relaxed_in": "r²SCAN", "starting_structure": "a guess, made by putting other elements into another crystal's structure, and relaxing or resizing it with learned potentials"}, "values": {"largest_r_pm_per_V": null, "largest_n3r_pm_per_V": null, "largest_n3r_over_the_permittivity_along_the_field_pm_per_V": null, "largest_electrons_part_pm_per_V": 0.04, "refractive_indices_for_light_polarised": {"across c": 1.845, "along c": 1.83}}, "ground_state": {"method": "r²SCAN", "program": "dft", "energy_above_hull_meV_per_atom": 0, "magnetic_order": "none"}, "notes_on_the_results": {"notes": ["No r is given. A polar vibration, at 12i cm⁻¹, is too near zero to tell whether the crystal would distort, since for such a vibration a real frequency under 24 cm⁻¹ can't be told from an imaginary one. That vibration's kinetic energy is 47% Y and 43% O."]}, "run_times": {"this_property": ["r²SCAN DFPT Raman tensors and χ⁽²⁾ with their ground state (42 atoms, 12 k-points, further k-points of its own for the field's response): 2.8 min on 16 vCPUs (Intel Xeon).", "r²SCAN DFPT Γ-point phonons, permittivity and Born charges with their ground state (42 atoms, 36 k-points, further k-points of its own for the field's response): 2.4 min on 16 vCPUs (AMD EPYC).", "Together these used 84 vCPU-minutes."]}}